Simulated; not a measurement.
{"formula": "CaTlH", "space_group": "P4/nmm", "property": "plasma frequency and Fermi velocity", "method": {"name": "r²SCAN", "program": "The DFT code and BoltzTraP2 26.3.1", "known_error": "In our tests on 28 metals, its plasma frequencies missed the measured ones by 13% in the median and were mostly too high, most of all in the magnets Fe and FeSn, at 1.7 and 2.6 times the measured."}, "notes": ["BoltzTraP2 interpolated the bands from 165 irreducible k-points. The sums over the Fermi surface are at 300 K, without spin–orbit coupling. The plasma frequency is Drude's, unscreened. All electrons are taken to have one mean free path λ, which isn't calculated. Correlations that make electrons heavier are left out."], "values": {"plasma_frequency_eV": 4.55, "rms_fermi_velocity_1e5_m_per_s": 7.98, "resistivity_times_mean_free_path_1e-16_ohm_m2": 20.6, "lowest_plasma_frequency_eV": 3.12, "highest_plasma_frequency_eV": 5.11, "resistivity_times_mean_free_path_along_best_axis_1e-16_ohm_m2": 16.8, "resistivity_times_mean_free_path_along_worst_axis_1e-16_ohm_m2": 37.0}, "structure": {"origin_choice": 2, "cell": {"a": 3.853, "c": 8.253}, "sites": [["Ca", "2c", 0.25, 0.25, 0.1474], ["Tl", "2c", 0.25, 0.25, 0.6073], ["H", "2a", 0.75, 0.25, 0]], "relaxed_in": "r²SCAN", "starting_structure": "a calculated one from the Open Quantum Materials Database"}, "ground_state": {"method": "r²SCAN", "program": "dft", "energy_above_hull_meV_per_atom": 0, "magnetic_order": "none"}, "notes_on_the_results": {"notes": ["The plasma frequency is 5.11 eV in the ab plane and 3.12 along c, with a root mean square of 4.55. On their own k-mesh, these sums have 0.25 states per eV and atom at the Fermi level.", "The resistivity times λ is 16.8 × 10⁻¹⁶ Ω m² in the ab plane and 37.0 along c, with a harmonic mean of 20.6."]}, "run_times": {"this_property": ["r²SCAN single point with band energies, 2 runs (6 atoms, 384 k-points): 7 s (bands at 72 k-points) and 8 s (bands at 165 k-points) on 4 vCPUs (Intel Xeon).", "r²SCAN single point with band energies (6 atoms, 384 k-points, bands at 320 k-points): 12 s on 16 vCPUs (Intel Xeon).", "BoltzTraP2, band interpolation and Boltzmann transport, 2 runs (6 atoms, 4 bands): 10 s (72 irreducible k-points) and 18 s (165 irreducible k-points) on 4 vCPUs (Intel Xeon).", "Together these used 6.1 vCPU-minutes."]}}